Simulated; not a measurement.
{"formula": "Ra2MnUO6", "space_group": "Fm-3m", "property": "relaxed structure and formation energy", "method": {"name": "r²SCAN+U (U = 1.7 eV on Mn and 1 eV on uranium)", "program": "dft", "known_error": "On oxides and halides of Ce and uranium in our tests, it missed measured formation enthalpies by 0.04 eV per atom on average."}, "notes": ["DFT took every step of the relaxation. No distortion of lower symmetry was looked for, except any that an order of spins or orbitals brings, so the crystal may be unstable against one.", "The values with spin–orbit coupling rest on a further run, with no atom moved and the spins started along c. All the others leave it out.", "The hull is built from a list of measured and predicted phases of these elements, in the same method. Most of those were relaxed by a learned potential and then loosely by DFT, which in a few left the potential's cell as it was.", "The energies of the metals with a U, and of O₂, F₂ and Cl₂, each have a shift that is fitted to measured formation enthalpies.", "The formation energy is relative to bcc Ra, Mn's fitted energy, uranium's fitted energy and O₂'s fitted energy.", "Our list of phases has no other structure of this formula, so none was compared.", "Nearly all the compounds of Ra from which the hull is built are copies of like elements' compounds, so a missing competing phase is likelier than usual.", "Radium and uranium have no stable isotopes, so this crystal is radioactive.", "The formation energy isn't corrected for spin–orbit coupling.", "In our tests on oxides of divalent Mn or Ni, the gap in r²SCAN with a U was mostly too narrow, by up to 1.8 eV.", "With spin–orbit coupling a gap in r²SCAN+U is usually too narrow, so it needn't be nearer the real one than the gap without.", "r²SCAN+U can choose the wrong magnetic order, or give one to a crystal that really has none."], "values": {"formation_energy_eV_per_atom": -3.06, "energy_above_hull_meV_per_atom": 0, "band_gap_eV": 1.3, "gap_is_direct": false, "least_direct_gap_eV": 1.31, "density_g_per_cm3": 8.83, "volume_Å3_per_atom": 15.82, "magnetic_order": "ferromagnetic", "kind_of_order_is_decided_in_this_method": true, "net_moment_μB_per_formula_unit": 5.0, "band_gap_with_spin_orbit_eV": 1.18, "dimensions_of_bonding": 3, "is_polar": false, "nearest_neighbours_Å": {"U–O": 2.09, "Mn–O": 2.2, "Ra–O": 3.04}, "neighbours": {"Ra": "12 O at 3.04 Å [RaO₁₂ cuboctahedron]", "Mn": "6 O at 2.20 Å [MnO₆ octahedron]", "U": "6 O at 2.09 Å [UO₆ octahedron]", "O": "1 U at 2.09 Å, 1 Mn at 2.20 Å and 4 Ra at 3.04 Å"}, "shortest_distances_of_other_pairs_Å": {"Ra–Mn": 3.72, "Ra–U": 3.72}, "lowest_mixture_of_other_formulas": [{"formula": "Ra2U2O7", "space_group": "Imma", "share_of_atoms": 0.458, "formation_energy_eV_per_atom": -3.47, "structure_is_by_analogy": true}, {"formula": "Ra8Mn8O21", "space_group": "Pm", "share_of_atoms": 0.308, "formation_energy_eV_per_atom": -2.466, "structure_is_by_analogy": true}, {"formula": "Ra3UO6", "space_group": "P2_1/c", "share_of_atoms": 0.167, "formation_energy_eV_per_atom": -3.179, "structure_is_by_analogy": true}, {"formula": "MnO", "space_group": "Fm-3m", "share_of_atoms": 0.067, "formation_energy_eV_per_atom": -1.97, "structure_is_from": "the Materials Project"}], "energy_above_that_mixture_meV_per_atom": -48}, "structure": {"cell": {"a": 8.586}, "sites": [["Ra", "8c", 0.25, 0.25, 0.25], ["Mn", "4a", 0, 0, 0], ["U", "4b", 0.5, 0.5, 0.5], ["O", "24e", 0.2561, 0, 0]], "relaxed_in": "r²SCAN+U (U = 1.7 eV on Mn and 1 eV on uranium)", "before_relaxation": {"source": "a guess, made by putting other elements into another crystal's structure, with its cell estimated from like compounds, by learned potentials and a fit to DFT's volumes", "space_group": "Fm-3m", "cell": {"a": 8.548}, "sites": [["Ra", "8c", 0.25, 0.25, 0.25], ["Mn", "4a", 0, 0, 0], ["U", "4b", 0.5, 0.5, 0.5], ["O", "24e", 0.2516, 0, 0]]}}, "notes_on_the_results": {"notes": ["Through its 12 O, Ra shares faces with 6 Ra, 4 Mn and 4 U, and corners with 12 Ra. Through its 6 O, Mn shares faces with 8 Ra, and corners with 6 U. Through its 6 O, U shares faces with 8 Ra, and corners with 6 Mn.", "The relaxed crystal is itself among the listed phases, one built by analogy with a form of Ba₂MnUO₆.", "Occupations of the d and f shells' natural orbitals, out of 1 for each spin, with U = 1.7 eV on Mn and 1 eV on uranium: Mn, majority 0.99 × 3, 0.97 × 2 and minority 0.10 × 2, 0.03 × 3; U, majority 0.32 × 3, 0.14 × 3, 0.00 and minority 0.26 × 3, 0.13 × 3, 0.00.", "The band gap is indirect, from L to Γ. Both edges of the gap belong to the majority spin. The least direct gap within one spin lies at L."]}, "run_times": {"relaxation_and_ground_state": ["r²SCAN+U single point, 7 runs (spin-polarised): from 17 s (10 atoms, 4×4×4 k-mesh) to 84 s (40 atoms, 16 k-points, light settings) on 4 vCPUs (Intel Xeon), summing to 4.9 min.", "r²SCAN+U relaxation (10 atoms, 5×5×5 k-mesh, spin-polarised, 6 steps): 98 s on 4 vCPUs (Intel Xeon).", "r²SCAN+U single point with band energies, 4 runs (10 atoms, spin-polarised): from 21 s (4×4×4 k-mesh, bands at 13 k-points) to 49 s (6×6×6 k-mesh, bands at 33 k-points) on 4 vCPUs (Intel Xeon), summing to 2.3 min.", "r²SCAN+U+SOC single point with band energies (10 atoms, 4×4×4 k-mesh, bands at 13 k-points): 3.3 min on 4 vCPUs (Intel Xeon).", "r²SCAN+U+SOC single point with band energies (10 atoms, 4×4×4 k-mesh, with a search for the band edges over many further k-points): 2.9 min on 16 vCPUs (Intel Xeon).", "Together these used 96 vCPU-minutes."]}}